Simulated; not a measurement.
{"formula": "Cs2PtCl4F2", "space_group": "I4/mmm", "property": "relaxed structure and formation energy", "method": {"name": "r²SCAN+rVV10", "program": "dft"}, "notes": ["A learned potential took the relaxation's first steps, and DFT finished it. No distortion of lower symmetry was looked for, except any that an order of spins or orbitals brings, so the crystal may be unstable against one.", "The values with spin–orbit coupling rest on a further run, with no atom moved. All the others leave it out.", "The hull is built from a list of measured and predicted phases of these elements, in the same method. Most of those were relaxed by a learned potential and then loosely by DFT, which in a few left the potential's cell as it was.", "In our tests the cohesive energies of 22 transition metals missed by 0.4 eV per atom on average, and a compound carries its elements' errors in proportion.", "The formation energy is relative to bcc Cs, fcc Pt, Cl₂ molecules and F₂ molecules.", "Our list of phases has no other structure of this formula, so none was compared.", "In our tests on compounds of Rh, Ir, Pd, Pt or Au with oxygen or a halogen, the gap in r²SCAN+rVV10 was typically 30 to 50% narrower than HSE06's, which may itself be too wide.", "With spin–orbit coupling a gap in r²SCAN+rVV10 is usually too narrow, so it needn't be nearer the real one than the gap without."], "values": {"formation_energy_eV_per_atom": -1.839, "energy_above_hull_meV_per_atom": 36, "cohesive_energy_eV_per_atom": 3.47, "band_gap_eV": 2.07, "gap_is_direct": true, "least_direct_gap_eV": 2.07, "density_g_per_cm3": 4.45, "volume_Å3_per_atom": 26.55, "magnetic_order": "none", "formation_energy_with_spin_orbit_eV_per_atom": -1.849, "band_gap_with_spin_orbit_eV": 1.95, "least_direct_gap_with_spin_orbit_eV": 1.95, "dimensions_of_bonding": 3, "is_polar": false, "nearest_neighbours_Å": {"Pt–F": 1.97, "Pt–Cl": 2.32, "Cs–F": 3.45}, "neighbours": {"Cs": "4 F at 3.45 Å and 8 Cl at 3.54 Å [distorted CsF₄Cl₈ cuboctahedron]", "Pt": "2 F at 1.97 Å (180° apart) and 4 Cl at 2.32 Å [PtF₂Cl₄ octahedron]", "Cl": "1 Pt at 2.32 Å and 4 Cs at 3.54 Å", "F": "1 Pt at 1.97 Å and 4 Cs at 3.45 Å"}, "lowest_mixture_of_other_formulas": [{"formula": "Cs2PtCl6", "space_group": "Fm-3m", "share_of_atoms": 0.667, "formation_energy_eV_per_atom": -1.592, "structure_is_from": "the Materials Project"}, {"formula": "Cs2PtF6", "space_group": "P-3m1", "share_of_atoms": 0.333, "formation_energy_eV_per_atom": -2.443, "structure_is_from": "the Materials Project"}], "energy_above_that_mixture_meV_per_atom": 36}, "structure": {"cell": {"a": 6.783, "c": 10.389}, "sites": [["Cs", "4d", 0, 0.5, 0.25], ["Pt", "2a", 0, 0, 0], ["Cl", "8h", 0.2419, 0.2419, 0], ["F", "4e", 0, 0, 0.1893]], "relaxed_in": "r²SCAN+rVV10", "before_relaxation": {"source": "a calculated one, made by putting other elements into a structure from the Materials Project or the Crystallography Open Database and relaxing it with the learned potential PET-OMat", "space_group": "I4/mmm", "cell": {"a": 7.144, "c": 10.611}, "sites": [["Cs", "4d", 0, 0.5, 0.25], ["Pt", "2a", 0, 0, 0], ["Cl", "8h", 0.2315, 0.2315, 0], ["F", "4e", 0, 0, 0.1875]]}}, "notes_on_the_results": {"notes": ["No moments survive from a start with parallel spins.", "The band gap is direct, at the zone-boundary point k = (0.5, 0.5, 0). Here k is in the reciprocal axes of the conventional cell."], "on_the_method": {"known_error": "On compounds with a large volume per atom in our tests, it missed measured formation enthalpies by 0.06 eV per atom and volumes by 1.7% on average. Its competing phases and elements may have used any of our builds. Put on one zero, their energies agreed within 0.13 meV per atom in nine of ten, but about one magnetic run in fifty ended in another state."}}, "run_times": {"relaxation_and_ground_state": ["r²SCAN+rVV10 single point, 3 runs (9 atoms): from 10 s (3×3×3 k-mesh) to 14 s (75 k-points, spin-polarised) on 4 vCPUs (Intel Xeon), summing to 35 s.", "r²SCAN+rVV10 relaxation (9 atoms, 75 k-points, 7 steps): 18 s on 4 vCPUs (Intel Xeon).", "r²SCAN+rVV10 single point with band energies, 2 runs (9 atoms, 75 k-points): 16 s (bands at 4 k-points) and 23 s (bands at 35 k-points) on 4 vCPUs (Intel Xeon).", "r²SCAN+rVV10+SOC single point with band energies, 2 runs (9 atoms, 3×3×3 k-mesh): 6 s (bands at 8 k-points) and 8 s (with a search for the band edges over many further k-points) on 16 vCPUs (Intel Xeon).", "Together these used 9.9 vCPU-minutes."]}}